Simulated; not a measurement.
{"formula": "Mg14MnCrO16", "space_group": "Pmmm", "property": "band gap and magnetic moments under pressure", "method": {"name": "r²SCAN+U (U = 1.7 eV on Mn and 1 eV on Cr), from cells of slightly less and more volume with the shape and atoms relaxed, at 0 K", "program": "dft", "known_error": "In our tests of r²SCAN on nine mostly stiff crystals without moments, the gap's dE/d ln V was on average 1.0 eV from the measured one and its dE/dP 7 meV per GPa, though a soft crystal's error per GPa can be many times that, and those tests say nothing of a magnet's slopes."}, "notes": ["The remaining notes are on the crystal's structure and ground state.", "In our tests on oxides, the gap in r²SCAN with a U missed measured ones by 0.5 eV on average, and was about as often too wide as too narrow.", "r²SCAN+U can choose the wrong magnetic order, or give one to a crystal that really has none."], "caution": "The crystal's structure or ground state is in some doubt; see the notes after the results.", "structure": {"cell": {"a": 4.22, "b": 8.42, "c": 8.57}, "sites": [["Mg", "1a", 0, 0, 0], ["Mg", "1e", 0, 0.5, 0], ["Mg", "2o", 0.5, 0.2501, 0], ["Mg", "2p", 0.5, 0.2518, 0.5], ["Mg", "2s", 0.5, 0, 0.2474], ["Mg", "2t", 0.5, 0.5, 0.2461], ["Mg", "4u", 0, 0.252, 0.2464], ["Mn", "1c", 0, 0, 0.5], ["Cr", "1g", 0, 0.5, 0.5], ["O", "1b", 0.5, 0, 0], ["O", "1d", 0.5, 0, 0.5], ["O", "1f", 0.5, 0.5, 0], ["O", "1h", 0.5, 0.5, 0.5], ["O", "2m", 0, 0.2478, 0], ["O", "2n", 0, 0.257, 0.5], ["O", "2q", 0, 0, 0.2438], ["O", "2r", 0, 0.5, 0.2346], ["O", "4v", 0.5, 0.2498, 0.2512]], "relaxed_in": "r²SCAN+U (U = 1.7 eV on Mn and 1 eV on Cr)", "starting_structure": "a calculated one from the Materials Project"}, "values": {"gap_slope_with_pressure_meV_per_GPa": 19.1, "gap_slope_with_log_volume_eV": -3.16, "least_direct_gap_slope_with_log_volume_eV": null, "log_moment_slope_with_log_volume": 0.08, "hydrostatic_bulk_modulus_GPa": 165}, "ground_state": {"method": "r²SCAN+U", "program": "dft", "energy_above_hull_meV_per_atom": 47, "band_gap_eV": 1.49, "magnetic_order": "antiferromagnetic"}, "notes_on_the_results": {"notes": ["With 2% less and more volume (steps of 0.02 in ln V), and the shape and atoms relaxed, in the same magnetic order, the pressure changes by +3.44 and −3.17 GPa, which is a bulk modulus of 165 GPa. Each 1% of volume changes a by 0.31%, b by 0.31% and c by 0.38%.", "The r²SCAN+U gap changes by +65 meV when squeezed and by −62 meV when stretched, so dE/d ln V is −3.16 eV and dE/dP is 19.1 meV per GPa.", "The least direct gap is given no slope, since the cell folds the bands of a smaller one.", "The integral of the spin density's size, which is 0.28 μB per atom, changes by −0.15% when squeezed and by +0.15% when stretched, so d ln m/d ln V is 0.08.", "The remaining notes are on the crystal's structure and ground state.", "The lowest calculated mixture of competing phases rests on the fitted energy of Mn, with which that metal's compounds are usually off by 0.1 eV for each of its atoms, and seldom by over 0.3. Alloys and other metal-rich compounds of Mn are left out in r²SCAN+U, and one of them might lower the mixture.", "In rougher runs, whose k-points may differ, another magnetic order lies only 0.2 meV per Mn or Cr atom below the one that is given, and has a gap in r²SCAN+U that is about 0.5 eV narrower."]}, "run_times": {"this_property": ["r²SCAN+U relaxation in a fixed cell, 6 runs (64 atoms, 90 k-points, spin-polarised): from 65 s (1 step) to 2.3 min (4 steps) on 16 vCPUs (AMD EPYC), summing to 11 min.", "r²SCAN+U single point with band energies, 3 runs (64 atoms, 90 k-points, bands at 26 k-points, spin-polarised): 54 to 58 s each on 16 vCPUs (AMD EPYC), summing to 2.8 min.", "Together these used 3.7 vCPU-hours."]}}